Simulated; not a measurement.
{"formula": "Fe2Pd8In", "space_group": "C2/m", "property": "electric field gradients and quadrupole couplings", "method": {"name": "r²SCAN", "program": "our DFT code", "known_error": "In our tests on 74 crystals, none a known magnet or with a U, 83 quadrupole couplings lay typically 10% from the measured ones, but small ones can be far off, and in four salts with nearly degenerate d orbitals Fe's Mössbauer splittings were mostly 1.6 to 3 times too large."}, "notes": ["The gradients are for atoms at rest. Vzz is the tensor's principal value of largest size. A coupling is the size of eQVzz/h, for the isotope's tabulated quadrupole moment Q (Stone, IAEA, INDC(NDS)-0833, 2021). A site's number counts its element's sites in the structure's order.", "Spin–orbit coupling is left out, which can move the gradients at and beside In. In our tests it moved some heavy elements' by next to nothing, and Bi's in Bi₂Se₃ by over half.", "The gradients are those of the magnetic state, whose order, uneven filling of the orbitals or slight distortion can give a site a gradient or an asymmetry that the structure's symmetry forbids. Where it makes a site's atoms differ, the largest is given. An NQR line leaves out the hyperfine field of that order, which would split it.", "The remaining notes are on the crystal's structure and ground state.", "r²SCAN puts the magnetic metals Cr, Fe and Co too low in energy beside many of their compounds, so one that has been made can seem unstable, most of all where that element is among its competing phases.", "r²SCAN can give a metal moments that are too large, or that the real one lacks, and can choose the wrong order."], "caution": "Some of these results are doubtful; see the notes after them.", "values": {"sites": {"Fe": {"Vzz_1e21_V_per_m2": -1.49, "asymmetry": 0.47}, "Pd1": {"Vzz_1e21_V_per_m2": 2.76, "asymmetry": 0.03, "isotope": "105Pd", "quadrupole_coupling_size_MHz": 44.0, "highest_NQR_line_MHz": 13.2}, "Pd2": {"Vzz_1e21_V_per_m2": 2.59, "asymmetry": 0.2, "isotope": "105Pd", "quadrupole_coupling_size_MHz": 41.3, "highest_NQR_line_MHz": 12.3}, "Pd3": {"Vzz_1e21_V_per_m2": -4.64, "asymmetry": 0.76, "isotope": "105Pd", "quadrupole_coupling_size_MHz": 74.1, "highest_NQR_line_MHz": 20.4}, "Pd4": {"Vzz_1e21_V_per_m2": 3.44, "asymmetry": 0.65, "isotope": "105Pd", "quadrupole_coupling_size_MHz": 54.9, "highest_NQR_line_MHz": 15.4}, "In": {"Vzz_1e21_V_per_m2": -5.09, "asymmetry": 0.26, "Vzz_axis": "at 17° to its shortest bond (to Pd)", "isotope": "115In", "quadrupole_coupling_size_MHz": 95.0, "highest_NQR_line_MHz": 15.7}}}, "structure": {"cell": {"a": 13.893, "b": 3.984, "c": 6.201, "beta": 106.38}, "sites": [["Fe", "4i", 0.2768, 0, 0.3479], ["Pd", "4i", 0.1018, 0, 0.4677], ["Pd", "4i", 0.1821, 0, 0.921], ["Pd", "4i", 0.3506, 0, 0.7889], ["Pd", "4i", 0.4548, 0, 0.2728], ["In", "2a", 0, 0, 0]], "relaxed_in": "r²SCAN", "starting_structure": "a calculated one from the Alexandria database"}, "ground_state": {"method": "r²SCAN", "program": "our DFT code", "energy_above_hull_meV_per_atom": 21, "magnetic_order": "ferromagnetic"}, "notes_on_the_results": {"notes": ["By Löwdin's projections, In's p orbital along the axis of Vzz holds 0.76 electrons, and the two across it 0.72 each on average. These counts move charge from anions to cations, so they compare only between sites with like neighbours, and to about 0.03 electron. In our tests an imbalance of under 0.2 electron followed the gradient poorly.", "The gradient at Pd1, Pd2, Pd3 and Pd4 is what is left of large parts that cancel. In our repeats of gradients over 0.3 × 10²¹ V/m² that passed our other checks, our DFT code's and VASP's sizes differed by over a quarter at 3 of 36 sites of Pd and 12 of 55 of Pt.", "At Fe, Pd1, Pd2, Pd3 and Pd4, a coarser mesh of k-points may change the gradient by up to a quarter, or by 0.04 × 10²¹ V/m² where it is small."]}, "run_times": {"this_property": ["Our DFT code, r²SCAN single point with electric field gradients, 2 runs (11 atoms, spin-polarised): 60 s (600 k-points) and 1.9 min (1,250 k-points) on 16 vCPUs (AMD EPYC).", "Our DFT code, r²SCAN single point (11 atoms, 640 k-points, spin-polarised): 93 s on 16 vCPUs (AMD EPYC).", "Together these used 71 vCPU-minutes."]}}